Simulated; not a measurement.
{"formula": "Ce2AcNpO8", "space_group": "Pmmm", "property": "band gap", "method": {"name": "HSE06, without phonons or spin–orbit coupling", "program": "dft", "known_error": "We have no test on such magnets, and in our tests on four magnetic dioxides of actinides HSE06 missed the measured gap by 0.3 eV on average."}, "notes": ["Whether the gap is direct is judged in the zone of the magnetic cell, which is twice as large as the crystal's primitive cell and folds its bands.", "Spin–orbit coupling, which is left out, splits a partly filled f shell, and may change this gap markedly.", "The remaining notes are on the crystal's structure and ground state.", "A partly filled 5f shell has several states in r²SCAN, and a calculation can end in one that is up to 0.1 eV per atom above the lowest, with another gap and another ranking of the magnetic orders.", "The ground state's moments on neptunium are the spins alone, without the orbital moments that spin–orbit coupling brings. The real moments on neptunium, and their order, may be quite different, or they may vanish.", "r²SCAN puts the filled 5f levels of neptunium too high and the empty ones too low, so the real gap may be much wider than r²SCAN's, as it was by 1.5 to 2 eV in our tests of three dioxides.", "r²SCAN can choose the wrong magnetic order, or give one to a crystal that really has none."], "values": {"band_gap_eV": 2.83, "gap_type": "indirect, but nearly direct", "least_direct_gap_eV": 2.85, "band_gap_with_spin_orbit_eV": null}, "structure": {"cell": {"a": 4.039, "b": 5.513, "c": 7.585}, "sites": [["Ce", "2q", 0, 0, 0.2567], ["Ac", "1f", 0.5, 0.5, 0], ["Np", "1h", 0.5, 0.5, 0.5], ["O", "2m", 0, 0.2287, 0], ["O", "2n", 0, 0.2602, 0.5], ["O", "4v", 0.5, 0.2478, 0.2808]], "relaxed_in": "r²SCAN", "starting_structure": "a calculated one from the Alexandria database"}, "ground_state": {"method": "r²SCAN", "program": "dft", "energy_above_hull_meV_per_atom": 51, "band_gap_eV": 0.88, "band_gap_with_spin_orbit_eV": 0.71, "magnetic_order": "antiferromagnetic"}, "notes_on_the_results": {"notes": ["HSE06 with spin–orbit coupling isn't set up here for magnets. The change that the coupling makes in r²SCAN would leave a gap of 2.66 eV, but what it does to this partly filled shell there needn't hold in HSE06.", "The remaining notes are on the crystal's structure and ground state.", "The crystal's relaxation began in space group P2/m with 12 atoms in the primitive cell, and ended within 0.03 Å of the higher symmetry of space group Pmmm."]}, "run_times": {"this_property": ["HSE06 single point with band energies, 2 runs (24 atoms, 16 k-points, bands at 3 k-points, spin-polarised): 3.9 to 5.1 min each on 32 vCPUs (Intel Xeon).", "PBEsol+U single point, 2 runs (24 atoms, 9 k-points, spin-polarised): 32 to 36 s each on 4 vCPUs (Intel Xeon).", "PBEsol+U search for the lowest filling of the orbitals (24 atoms, 9 k-points, spin-polarised, light settings): 1.7 min on 4 vCPUs (Intel Xeon).", "Together these used 5.0 vCPU-hours."]}}